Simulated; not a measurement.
{"formula": "K2AgBi", "space_group": "Cmcm", "property": "Pockels effect", "method": {"name": "the symmetry of the structure as r²SCAN+rVV10 relaxed it, within 0.03 Å", "program": "dft", "known_error": "It is exact for that structure, but the relaxation can lose a weak distortion, and can't find one that the starting structure's symmetry forbids."}, "notes": ["The values leave out spin–orbit coupling.", "The remaining notes are on the crystal's structure and ground state.", "The gap in r²SCAN+rVV10 is typically 20 to 30% too narrow, by our tests.", "With spin–orbit coupling a gap in r²SCAN+rVV10 is usually too narrow, so it needn't be nearer the real one than the gap without."], "values": {"largest_r_pm_per_V": 0.0, "largest_n3r_pm_per_V": 0.0, "largest_n3r_over_the_permittivity_along_the_field_pm_per_V": 0.0}, "structure": {"cell": {"a": 10.543, "b": 8.387, "c": 6.286}, "sites": [["K", "8g", 0.1732, 0.3486, 0.25], ["Ag", "4a", 0, 0, 0], ["Bi", "4c", 0, 0.7271, 0.25]], "relaxed_in": "r²SCAN+rVV10", "starting_structure": "a measured one from the Crystallography Open Database"}, "ground_state": {"method": "r²SCAN+rVV10", "program": "dft", "energy_above_hull_meV_per_atom": 0, "magnetic_order": "none"}, "notes_on_the_results": {"notes": ["It is zero, since the crystal has an inversion centre.", "The remaining notes are on the crystal's structure and ground state.", "The crystal's relaxation began in space group C222_1 with 8 atoms in the primitive cell, and ended within 0.03 Å of the higher symmetry of space group Cmcm."]}}